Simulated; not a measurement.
{"formula": "Ba2Mg3In2", "space_group": "C2/m", "property": "magnetic ground state among collinear orders", "method": {"name": "r²SCAN", "program": "dft", "known_error": "On metals with no moment on V to Ni or in an f shell in our tests, it told rightly whether a magnet has a net moment or is an antiferromagnet in 4 of 7, gave moments to 7 of 18 that have no magnetic order, and made weak magnets' moments several times too large. Its competing phases and elements may have used any of our builds. Put on one zero, their energies agreed within 0.13 meV per atom in nine of ten, but about one magnetic run in fifty ended in another state."}, "notes": ["The moments are spins alone, and a site's is that within a sphere whose radius is about 0.4 of its atom's shortest bond.", "A label such as Mg1 counts that element's sites, in the structure's order.", "The polarisation is averaged over about 0.1 eV."], "caution": "Some of these results are doubtful; see the notes after them.", "structure": {"cell": {"a": 12.84, "b": 4.88, "c": 8.368, "beta": 118.92}, "sites": [["Ba", "4i", 0.3641, 0, 0.2355], ["Mg", "2a", 0, 0, 0], ["Mg", "4i", 0.1386, 0, 0.4247], ["In", "4i", 0.3576, 0, 0.7915]], "relaxed_in": "r²SCAN", "starting_structure": "a calculated one from the Alexandria database"}, "values": {"magnetic_order": "ferromagnetic", "kind_of_order_is_decided_in_this_method": false, "net_moment_μB_per_formula_unit": 0.38, "magnetisation_T": 0.019, "site_moments_μB": {"Ba": 0.03, "Mg1": 0.05}, "spin_polarisation_at_fermi_level_percent": 16, "list_of_orders": [{"order": "parallel spins", "energy_meV_per_magnetic_atom": 0}, {"order": "no moments", "energy_meV_per_magnetic_atom": 7.0}]}, "ground_state": {"method": "r²SCAN", "program": "dft", "energy_above_hull_meV_per_atom": 64}, "notes_on_the_results": {"notes": ["By their coarse meshes of k-points, the list's energies can be several meV off.", "The magnetic order is undecided, since a rougher run with opposed spins, which are slight within the atomic spheres, ended near or below parallel spins and wasn't followed up. The values are for the lowest of the other states. DFT often gives a metal weak moments that the real one lacks, so this one's may not be real.", "No state is clearly lower than this one, of those found from seven collinear starts. The list's distances and energies, per magnetic atom, are from rougher runs with fewer k-points, on the structure relaxed from parallel spins. With the two compared states relaxed and with the full k-points, the best other state lies 5.2 meV per magnetic atom higher. One rougher run, whose opposed spins are slight within the atomic spheres, ended 2.4 meV per magnetic atom above parallel spins, and isn't counted among the other states. So parallel spins may lead by less or not at all. The atoms that count as magnetic here are all of the Ba and 1/3 of the Mg."]}}